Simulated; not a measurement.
{"formula": "CsPbMoF6", "space_group": "Imma", "property": "effective masses", "method": {"name": "r²SCAN+U without spin–orbit coupling or phonons, as the bare bands' conductivity masses, averaged over each edge's carriers at 300 K", "program": "The DFT code and BoltzTraP2 26.3.1"}, "notes": ["A carrier's mass is the harmonic mean over directions.", "The distance to the next band is the least at one k-point, among the states within 0.1 eV of the edge.", "A density-of-states mass is that of one band with both spins which would hold as many carriers.", "Spin–orbit coupling on its heavy atoms can change the masses markedly.", "The moments are held in their order, which a real crystal may have lost at 300 K. Another order, even of nearly the same energy, can halve or double a heavy mass.", "These masses can depend strongly on the U, and with the same U two codes differed by a quarter in one of our tests. Real carriers in such a crystal may hop as small polarons, which are left out.", "Coordinates of k are in the reciprocal axes of the conventional cell.", "The remaining notes are on the crystal's structure and ground state.", "The gap in r²SCAN+U may be too narrow, but a U on Mo or W can also open a gap in a crystal that is really a metal.", "r²SCAN+U can choose the wrong magnetic order, or give one to a crystal that really has none."], "caution": "Some of these results are doubtful; see the notes after them.", "structure": {"cell": {"a": 7.768, "b": 8.198, "c": 10.881}, "sites": [["Cs", "4e", 0, 0.25, 0.5991], ["Pb", "4a", 0, 0, 0], ["Mo", "4c", 0.25, 0.25, 0.25], ["F", "4e", 0, 0.25, 0.1821], ["F", "4e", 0, 0.25, 0.8852], ["F", "16j", 0.2232, 0.074, 0.3823]], "relaxed_in": "r²SCAN+U (U = 2.7 eV on Mo)", "starting_structure": "a calculated one from the Alexandria database"}, "values": {"electron_mass_mₑ": 0.91, "electron_masses_by_direction_mₑ": {"along a": 0.62, "along c": 1.1, "along b": 1.4}, "electron_density_of_states_mass_mₑ": 0.61, "effective_density_of_conduction_states_at_300_K_per_cm3": 1.2e+19, "conduction_bottom_at": "zone-boundary point k = (0, 0, 1)", "distance_to_the_next_conduction_band_of_its_spin_eV": 0.8, "distance_to_the_conduction_bottom_of_the_other_spin_eV": 0.09, "hole_mass_mₑ": 5.8, "hole_masses_by_direction_mₑ": {"along a": 4.5, "along c": 5.9, "along b": 7.8}, "hole_density_of_states_mass_mₑ": 2.4, "effective_density_of_valence_states_at_300_K_per_cm3": 9.3e+19, "valence_top_at": "Γ", "distance_to_the_next_valence_band_of_its_spin_eV": 0.0, "distance_to_the_valence_top_of_the_other_spin_eV": 1.27}, "ground_state": {"method": "r²SCAN+U", "program": "dft", "energy_above_hull_meV_per_atom": 19, "magnetic_order": "ferromagnetic", "kind_of_order_is_decided_in_this_method": false}, "notes_on_the_results": {"notes": ["The remaining notes are on the crystal's structure and ground state.", "The magnetic order is undecided, since the lowest states are too close to rank with confidence.", "The gap depends on the order: in r²SCAN+U and on the same k-points, another state, with opposed spins and no net moment, has a gap that is 0.14 eV wider."], "on_the_method": {"known_error": "We have no test on magnets or on bands as narrow as its holes', whose masses depend strongly on the functional and the U, and whose real carriers often hop as small polarons."}}, "run_times": {"this_property": ["r²SCAN+U single point with band energies, 5 runs (18 atoms, 128 k-points, spin-polarised): from 31 s (bands at 30 k-points) to 92 s (bands at 247 k-points) on 16 vCPUs (Intel Xeon), summing to 5.1 min.", "BoltzTraP2, band interpolation and Boltzmann transport (18 atoms, 6 bands, 422 irreducible k-points): 4 s on 4 vCPUs (Intel Xeon).", "Together these used 82 vCPU-minutes."]}}